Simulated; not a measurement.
{"material": "amorphous Si₉₃Al₇ oxynitride with 62% N", "family": "silicate glasses and oxynitrides", "design": {"base": "Si", "second": "Al", "second_percent": 7, "third": null, "third_percent": 0, "fourth": null, "fourth_percent": 0, "nitrogen": 62}, "nominal_atomic_percent": {"Al": 2.8, "N": 37.2, "O": 22.8, "Si": 37.2}, "method": "One cell of this glass, which learned potentials quenched from the melt and DFT then relaxed. One cell's values scatter about the glass's. Springs kept the hot anions from pairing. So fast a quench leaves more disorder than a real glass has, and the composition may really crystallise or unmix. VASP then calculated the cells in r²SCAN+rVV10 at one k-point, without spin. A cell counts as relaxed if no force is over 0.15 eV/Å. A learned potential proposes how the ions follow a strain or a field, and directions in which it slides are pinned. That can leave one cell's modulus a fifth too high. The moduli are Voigt's averages, an upper bound. Neighbours are counted within 1.32 times the cation's usual distance to its three nearest anions, and their means are over the cations. The mean bond length averages each kind of bond's median. The formation energy is from the elements' crystals and molecules, whose runs had their own cutoff and k-meshes, with no correction. The electrons' responses are plain r²SCAN's. The spectrum is of independent electrons on a finer mesh, with the empty bands raised by HSE06's shift. Tauc's line is fitted where α is 30,000 to 200,000 per cm, and no gap is given where it ends well below the cells' lowest transitions. The index is at 633 nm, from ε∞ in a finite field, with that spectrum's dispersion.", "check_against_measurements": {"summary": "Against measurements on dense films and bulk glasses of oxides and oxynitrides, this method's mean error, and its root-mean-square error in a change, were: density 1% low and 5% (45 cases); Young's modulus 18% low and 21% (29 cases); index 1% high and 3% (34 cases); dielectric constant κ 3% low and 37% (76 cases); Tauc gap 13% low and 23% (31 cases, and 1 with no value). Over amorphous materials of all sorts, they were 1% high and 2% for 50 bond lengths, and 1% high and 13% for 53 coordination numbers. No formation energy or thermal conductivity was compared.", "properties": {"density": {"bar": "met", "least_change_taken_as_resolved": "12%"}, "Young's modulus": {"bar": "missed, with an error in a change of 21% (23% among films), against a bar of 11% and 64% for predicting no change", "least_change_taken_as_resolved": "26%"}, "refractive index": {"bar": "missed, with an error in a change of 4.1% among films, against a bar of 3.5% and 19% for predicting no change", "least_change_taken_as_resolved": "7%"}, "dielectric constant κ": {"bar": "missed, with an error in a change of 37% (45% among films), against a bar of 15% and 90% for predicting no change", "least_change_taken_as_resolved": "45%"}, "Tauc gap": {"bar": "missed, with an error in a change of 23%, against a bar of 9% and 39% for predicting no change", "least_change_taken_as_resolved": "26%"}, "mean bond length": {"bar": "missed, with an error in a change of 2.7% among films, against a bar of 2% and 22% for predicting no change", "least_change_taken_as_resolved": "4%"}, "mean coordination number": {"bar": "missed, with an error in a change of 13% (15% among films), against a bar of 10% and 69% for predicting no change", "least_change_taken_as_resolved": "17%"}}}, "atoms_in_the_cell": {"Al": 3, "N": 37, "O": 23, "Si": 37}, "density_g_per_cm3": 2.994, "youngs_modulus_gpa": 193.507, "mean_coordination": 4.0, "mean_bond_length_angstrom": 1.716, "formation_energy_ev_per_atom": -1.719, "static_dielectric_constant": 8.378, "refractive_index": 1.881, "tauc_gap_ev": 4.69, "bulk_modulus_gpa": 119.613, "shear_modulus_gpa": 78.638, "electronic_dielectric_constant": 3.459, "hse06_gap_between_levels_at_gamma_ev": 4.44, "failures": [], "structure_from_the_learned_potential": {"cubic_cell_side_angstrom": 10.386, "positions_angstrom": {"Al": [[5.977, 0.182, 9.132], [1.637, 6.43, 8.656], [8.259, 8.166, 4.341]], "N": [[1.577, 5.828, 4.088], [4.473, 9.496, 8.656], [9.615, 5.363, 3.047], [6.365, 5.397, 6.428], [0.69, 2.049, 0.025], [2.523, 1.276, 2.762], [9.98, 8.046, 3.688], [10.149, 7.532, 8.499], [8.49, 1.06, 0.627], [2.171, 8.208, 4.971], [6.827, 9.95, 7.613], [8.495, 8.276, 6.213], [6.506, 4.884, 9.225], [0.161, 7.065, 0.89], [8.671, 4.105, 5.168], [4.02, 5.266, 0.179], [2.375, 1.635, 8.615], [6.087, 4.378, 3.822], [6.212, 0.221, 0.568], [6.847, 3.354, 1.158], [1.651, 9.492, 7.578], [3.509, 0.123, 6.344], [8.158, 8.465, 0.296], [2.376, 7.741, 9.896], [7.439, 9.897, 2.923], [1.108, 0.017, 4.727], [3.434, 3.961, 3.12], [8.844, 5.483, 0.239], [1.691, 4.522, 9.224], [0.78, 3.094, 3.964], [10.012, 0.891, 2.791], [1.777, 8.986, 2.208], [8.727, 5.539, 7.586], [1.382, 4.688, 1.556], [3.138, 10.359, 0.393], [5.329, 1.794, 2.744], [3.952, 5.812, 5.204]], "O": [[6.348, 1.954, 9.229], [7.79, 2.213, 3.546], [5.615, 1.822, 6.794], [6.41, 6.027, 1.229], [5.709, 0.172, 4.787], [6.682, 7.37, 8.319], [7.467, 6.627, 4.268], [4.786, 7.968, 0.547], [9.461, 3.267, 1.953], [0.46, 9.517, 10.132], [7.685, 3.108, 7.457], [8.532, 0.353, 5.309], [4.368, 6.116, 8.016], [9.489, 10.224, 7.861], [3.186, 2.804, 0.502], [2.043, 6.422, 6.963], [3.907, 2.212, 4.911], [5.123, 7.908, 6.342], [10.171, 6.35, 5.734], [4.434, 9.646, 2.741], [10.305, 3.185, 7.592], [4.656, 3.576, 8.197], [4.358, 6.405, 2.677]], "Si": [[8.324, 9.865, 6.766], [4.72, 1.077, 5.707], [1.056, 8.884, 3.784], [2.953, 0.18, 7.928], [6.974, 1.794, 0.409], [3.787, 2.318, 3.296], [8.98, 3.942, 6.914], [6.127, 2.901, 7.869], [9.387, 7.024, 6.979], [9.861, 1.823, 1.251], [2.398, 6.557, 5.393], [6.51, 3.029, 2.838], [2.366, 1.487, 10.34], [7.231, 5.158, 4.906], [1.033, 1.376, 3.687], [2.106, 9.629, 5.896], [7.723, 9.854, 1.008], [5.817, 8.601, 7.621], [4.505, 5.158, 3.721], [7.113, 5.83, 7.931], [7.245, 4.9, 0.418], [9.165, 7.243, 10.284], [10.365, 6.441, 4.12], [9.548, 3.749, 3.624], [4.769, 4.94, 9.073], [10.192, 5.454, 1.395], [4.913, 6.276, 6.463], [1.031, 2.958, 8.809], [5.741, 0.127, 3.15], [4.853, 6.453, 1.147], [3.022, 10.146, 2.089], [2.544, 4.338, 0.347], [0.243, 9.254, 8.528], [1.776, 4.377, 3.211], [8.507, 0.709, 3.698], [1.227, 8.334, 0.673], [3.696, 8.796, 10.043]]}}, "structure_relaxed_by_dft": {"cubic_cell_side_angstrom": 10.362, "positions_angstrom": {"Al": [[5.966, 0.165, 9.124], [1.651, 6.408, 8.643], [8.228, 8.165, 4.327]], "N": [[1.554, 5.814, 4.073], [4.454, 9.478, 8.632], [9.564, 5.337, 3.033], [6.338, 5.378, 6.414], [0.708, 2.036, 0.013], [2.52, 1.268, 2.752], [9.94, 8.034, 3.667], [10.114, 7.52, 8.495], [8.472, 1.053, 0.619], [2.146, 8.186, 4.97], [6.791, 9.943, 7.584], [8.485, 8.28, 6.2], [6.478, 4.867, 9.2], [0.156, 7.04, 0.89], [8.642, 4.101, 5.163], [4.014, 5.259, 0.194], [2.404, 1.639, 8.595], [6.07, 4.374, 3.809], [6.199, 0.209, 0.578], [6.835, 3.346, 1.154], [1.641, 9.492, 7.573], [3.512, 0.106, 6.327], [8.131, 8.434, 0.26], [2.371, 7.719, 9.873], [7.442, 9.867, 2.921], [1.099, 0.02, 4.72], [3.423, 3.949, 3.111], [8.825, 5.461, 0.217], [1.703, 4.515, 9.196], [0.767, 3.079, 3.953], [9.997, 0.886, 2.773], [1.778, 8.952, 2.209], [8.703, 5.53, 7.568], [1.37, 4.67, 1.551], [3.142, 10.332, 0.398], [5.336, 1.783, 2.742], [3.924, 5.783, 5.196]], "O": [[6.306, 1.944, 9.216], [7.812, 2.234, 3.535], [5.624, 1.836, 6.754], [6.406, 6.015, 1.23], [5.716, 0.163, 4.778], [6.655, 7.36, 8.29], [7.429, 6.63, 4.267], [4.789, 7.953, 0.54], [9.453, 3.266, 1.916], [0.461, 9.498, 10.129], [7.685, 3.092, 7.477], [8.525, 0.381, 5.306], [4.342, 6.11, 8.005], [9.455, 10.217, 7.866], [3.199, 2.803, 0.511], [2.028, 6.409, 6.95], [3.896, 2.195, 4.896], [5.091, 7.893, 6.315], [10.138, 6.351, 5.714], [4.432, 9.612, 2.744], [10.297, 3.175, 7.558], [4.632, 3.566, 8.175], [4.346, 6.407, 2.681]], "Si": [[8.301, 9.863, 6.757], [4.72, 1.066, 5.695], [1.042, 8.86, 3.777], [2.969, 0.175, 7.914], [6.951, 1.786, 0.41], [3.786, 2.309, 3.282], [8.961, 3.934, 6.897], [6.114, 2.898, 7.855], [9.358, 7.015, 6.965], [9.848, 1.814, 1.231], [2.374, 6.537, 5.379], [6.5, 3.029, 2.832], [2.386, 1.482, 10.321], [7.208, 5.153, 4.9], [1.034, 1.372, 3.679], [2.093, 9.609, 5.888], [7.714, 9.814, 1.0], [5.794, 8.591, 7.585], [4.487, 5.147, 3.715], [7.088, 5.816, 7.91], [7.228, 4.886, 0.407], [9.157, 7.217, 10.231], [10.318, 6.425, 4.096], [9.505, 3.722, 3.615], [4.74, 4.926, 9.056], [10.154, 5.422, 1.386], [4.885, 6.258, 6.448], [1.057, 2.947, 8.772], [5.745, 0.117, 3.14], [4.85, 6.444, 1.153], [3.02, 10.112, 2.094], [2.538, 4.332, 0.354], [0.236, 9.244, 8.523], [1.763, 4.364, 3.205], [8.509, 0.712, 3.69], [1.226, 8.303, 0.682], [3.688, 8.771, 10.024]]}}, "run_times": ["melt and quench on the learned potential PET-MAD-S 1.6, 2 runs (100 atoms): 2,916 to 2,940 s each on 4 vCPUs (Intel Xeon).", "r²SCAN+rVV10 relaxation in VASP, 6 runs (100 atoms): 164 to 384 s each on 16 vCPUs (AMD EPYC, Intel Xeon).", "r²SCAN response to a field in VASP, 4 runs (100 atoms): 419 to 897 s each on 16 vCPUs (AMD EPYC, Intel Xeon).", "r²SCAN+rVV10 force constants in VASP, 4 runs (100 atoms): 369 to 629 s each on 16 vCPUs (AMD EPYC, Intel Xeon).", "r²SCAN+rVV10 elastic constants in VASP, 6 runs (100 atoms): 476 to 677 s each on 16 vCPUs (AMD EPYC, Intel Xeon).", "HSE06 levels in VASP, 4 runs (100 atoms): 83 to 130 s each on 16 vCPUs (AMD EPYC, Intel Xeon).", "r²SCAN optical spectrum in VASP, 4 runs (100 atoms): 306 to 553 s each on 16 vCPUs (AMD EPYC, Intel Xeon).", "melt and quench on the learned potential PET-MAD-S 1.6 (with VASP's single points, to correct its pressure), 4 runs (100 atoms): 5,950 to 6,187 s each on 4 vCPUs (AMD EPYC)."]}